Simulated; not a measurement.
{"fragment": "CF3CO", "formula": "C2OF3", "covered_by": "I*, 3 in the cell, or 2.9 a nm²", "face": "Ir(111)", "about": "Part of a network of reactions for the thermal atomic layer deposition of Ir on itself. The slab was cut from the crystal at rev-vdW-DF2's lattice (a = 3.859 Å), and is 11.1 Å thick, with its lowest 67% of atoms held. In rev-vdW-DF2's tests of this slab with Cl, CO and an adatom, a finer k-mesh than the energies' moved an energy of adsorption by up to 0.02 eV (1.0%), a wider cell (where the site was the same) by 0.05 eV (2.3%), and more held layers by 0.06 eV (2.9%), where the percentages are of those energies' mean size.", "method": "Plane-wave PAW DFT in our DFT code. rev-vdW-DF2 made the structures and vibrations, from starts that learned potentials proposed, and r²SCAN+rVV10, optB88-vdW and RPBE are single points on those structures. optB88-vdW is close kin to rev-vdW-DF2, so their agreement shows little. RPBE has no dispersion, so it binds large fragments too weakly, to the slab and to each other. A star marks what is adsorbed. Energies are electronic, with no zero-point energy unless they say so. PET-MAD ran with D3 dispersion. The slab is Ir96, with its lowest 64 atoms held, in a cell of 1.03 nm² by 27.5 Å, with a dipole correction. Its k-mesh is 2×2 shifted for structures and 3×3 shifted for energies, which are extrapolated from a Gaussian smearing of 0.2 eV. Each energy had a search for lower electronic states. rev-vdW-DF2's also tested for a magnet, and the other methods have spin only where it found one. In a bond or a structure the slab's atoms are marked (s) and the layer's (l), and z is from the slab's highest atom under the layer alone. Atoms count as bonded within 1.22 times the sum of their covalent radii plus 0.1 Å, and hollows of different stacking aren't told apart. Wavenumbers are with the slab held still, so by the reduced mass the stretch of a bond to one of its atoms is too low, by up to about half where that atom is much the lighter. The layer is held still too, so the stretch of a heavy atom's bond to one of its light atoms can be several times too low. The layer's copies are spectators, and whatever the equation names is added to them. Every structure has that same count, which stay whole on the slab but are arranged anew, and its energy is taken against the layer alone, as its own search arranged it, which needn't be the lowest way. What is added can squeeze the spectators into the rest of a small cell, which can cost more than on a wide face at this coverage. Only a metal atom that is added, bare or in a complex, may bond to spectators, and not if one of its ligands is their like. Any other bond to one counts as another species, and so as another step. Whether such a layer would form, or last at a process's temperature, isn't tested here.", "the_layer_alone_in_rev-vdW-DF2": {"copies_by_their_bonds": {"I to 3 Ir": 3}}, "known_errors": ["Against 9 binding energies of H, O and small molecules on Ru, Rh and Ir, derived from measurements, the mean absolute error was 0.33 eV (29% of the mean size) in rev-vdW-DF2, 0.49 (43%) in r²SCAN+rVV10, 0.33 (29%) in optB88-vdW and 0.29 (25%) in RPBE. In rev-vdW-DF2, all of them were too strong. RPBE's error is mostly that of NH₃ and two alkanes, which it binds too weakly or not at all. In rev-vdW-DF2, 7 differences between them of over 0.2 eV (0.61 on average) were 25% off, and 100% had the right sign. So rev-vdW-DF2 missed our pass mark (0.2 eV and 25%, with differences under 50% off and 85% right in sign). Trends between faces are barely tested. No measured case had a halogen, a precursor or a large ligand, or was on Mo or a compound.", "That check is of clean faces. Among spectators only two values were checked, water's binding among O on Ru and CO's barrier to burning among O on Rh (with 0.44 of a layer, against the measured 0.5), and the mean absolute error was 0.18 eV (20% of the mean size) in rev-vdW-DF2, 0.33 (37%) in r²SCAN+rVV10, 0.18 (21%) in optB88-vdW and 0.27 (30%) in RPBE. These are too few for a pass.", "A lower arrangement may exist. A fragment that is no step's reactant has seldom had such a start.", "Of 161 random states and tops on covered faces, a search twice as long from another seed found one lower by over 0.1 eV for 29 (18%), by 1.12 eV at most, and only a higher one for 25. It found one for 1 of the 2 that had none.", "In 14 random cases with no spin in the narrower cells, VASP's r²SCAN+rVV10 gave the saddles' heights over their two ends within 0.008 eV of this program's on average (1.0% of their mean size), and 0.04 eV at worst."], "search": "The learned potential PET-MAD relaxed 72 starts, and then 32 changes to the lowest. Some were set aside, as it bonded to a spectator (11 starts); it broke up (1 start). Another learned potential relaxed the lowest again. DFT relaxed 5 of the proposed structures.", "reaction": "H2O(g) + 2 CH4(g) + 3 HF(g) → CF3CO* + 6.5 H2(g)", "its_energy_eV": {"covered": {"rev-vdW-DF2": 3.56, "r²SCAN+rVV10": 3.66, "optB88-vdW": 3.41, "RPBE": 5.13, "range": "1.72 eV, 44% of their mean size (0.25 eV without RPBE)", "signs": "agree"}, "clean": {"rev-vdW-DF2": 3.64, "r²SCAN+rVV10": 3.71, "optB88-vdW": 3.49, "RPBE": 4.97}}, "rise_from_the_clean_face_eV": {"rev-vdW-DF2": -0.07, "r²SCAN+rVV10": -0.05, "optB88-vdW": -0.08, "RPBE": 0.16, "range": "0.24 eV, of values near zero (0.03 eV without RPBE)", "signs": "differ, but only by RPBE's"}, "in_rev-vdW-DF2": {"bonded": "O to 1 Ir; C to 2 Ir", "bonded_on_the_clean_face": "O to 1 Ir; C to 1 Ir", "bonds_to_the_slab_Å": {"O1–Ir(s)": [2.07], "C2–Ir(s)": [2.12, 2.12]}, "own_bonds_Å": {"O1–C2": 1.33, "C2–C3": 1.54, "C3–F4": 1.36, "C3–F5": 1.36, "C3–F6": 1.36}, "bader_charge_e": -0.68, "bader_charges_e": {"O1": -0.97, "C2": 0.45, "C3": 1.73, "F4": -0.62, "F5": -0.62, "F6": -0.65}, "work_function_eV": {"the_layer_alone": 4.5, "with_it": 4.9}, "wavenumbers_cm-1": "39 58 78 177 188 236 275 407 451 482 549 566 690 876 1054 1079 1112 1163", "to_the_nearest_spectators_Å": ["O1–I(l) 3.54", "O1–I(l) 3.55", "F5–I(l) 4.66"], "structure_Å": "O1 0.00 0.00 1.94; C2 1.13 0.65 1.65; C3 1.83 1.05 2.96; F4 2.11 -0.04 3.72; F5 1.02 1.86 3.70; F6 3.00 1.72 2.78; Ir(s) -0.58 -0.33 -0.02; Ir(s) 2.18 -0.30 0.08; Ir(s) 0.83 2.04 0.08; I(l) -0.55 -3.49 2.20; I(l) -3.30 1.26 2.20; I(l) -0.57 5.97 2.21"}, "run_times": ["a search for a fragment's layers with the learned potential PET-MAD (106 atoms): 1,643 s on 16 vCPUs (AMD EPYC).", "anneals by molecular dynamics, and relaxations with a learned potential, and not DFT (99 atoms): 94 s on one shared H100.", "relaxations with a learned potential, and not DFT, 2 runs (99 to 105 atoms): 1 to 3 s each on one shared H100.", "rev-vdW-DF2 relaxation of a slab in our DFT code, 9 runs (99 to 105 atoms): 83 to 363 s each on 16 vCPUs (AMD EPYC, Intel Xeon).", "rev-vdW-DF2 single point on a slab in our DFT code, with a search for lower electronic states, 4 runs (99 to 105 atoms): 75 to 683 s each on 16 vCPUs (AMD EPYC, Intel Xeon).", "a search for a fragment's poses with the learned potential PET-MAD (102 atoms): 663 s on 16 vCPUs (Intel Xeon).", "a search for a fragment's poses among spectators with the learned potential PET-MAD (105 atoms): 675 s on 16 vCPUs (Intel Xeon).", "r²SCAN+rVV10 single point on a slab in our DFT code, with a search for lower electronic states, 2 runs (99 to 105 atoms): 286 to 293 s each on 16 vCPUs (AMD EPYC).", "optB88-vdW single point on a slab in our DFT code, with a search for lower electronic states, 2 runs (99 to 105 atoms): 90 to 204 s each on 16 vCPUs (AMD EPYC, Intel Xeon).", "RPBE single point on a slab in our DFT code, with a search for lower electronic states, 2 runs (99 to 105 atoms): 61 to 72 s each on 16 vCPUs (AMD EPYC).", "rev-vdW-DF2 force constants of an adsorbate by finite differences in our DFT code (105 atoms): 1,183 s on 16 vCPUs (AMD EPYC)."]}